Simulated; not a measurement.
{"formula": "Na3Ba7Pd2", "space_group": "Cmmm", "property": "plasma frequency and Fermi velocity", "method": {"name": "r²SCAN", "program": "The DFT code and BoltzTraP2 26.3.1", "known_error": "In our tests on 28 metals, its plasma frequencies missed the measured ones by 13% in the median and were mostly too high, most of all in the magnets Fe and FeSn, at 1.7 and 2.6 times the measured."}, "notes": ["BoltzTraP2 interpolated the bands from 417 irreducible k-points. The sums over the Fermi surface are at 300 K, without spin–orbit coupling. The plasma frequency is Drude's, unscreened. All electrons are taken to have one mean free path λ, which isn't calculated. Correlations that make electrons heavier are left out."], "values": {"plasma_frequency_eV": 2.15, "rms_fermi_velocity_1e5_m_per_s": 3.47, "resistivity_times_mean_free_path_1e-16_ohm_m2": 40.0, "lowest_plasma_frequency_eV": 1.86, "highest_plasma_frequency_eV": 2.37, "resistivity_times_mean_free_path_along_best_axis_1e-16_ohm_m2": 32.6, "resistivity_times_mean_free_path_along_worst_axis_1e-16_ohm_m2": 53.0}, "structure": {"cell": {"a": 6.316, "b": 31.054, "c": 6.3}, "sites": [["Na", "2a", 0, 0, 0], ["Na", "4i", 0, 0.2038, 0], ["Ba", "2c", 0.5, 0, 0.5], ["Ba", "4i", 0, 0.3995, 0], ["Ba", "4j", 0, 0.103, 0.5], ["Ba", "4j", 0, 0.2981, 0.5], ["Pd", "4j", 0, 0.3978, 0.5]], "relaxed_in": "r²SCAN", "starting_structure": "a calculated one from the Alexandria database"}, "ground_state": {"method": "r²SCAN", "program": "dft", "energy_above_hull_meV_per_atom": 21, "magnetic_order": "none"}, "notes_on_the_results": {"notes": ["The plasma frequency is 2.37 eV along c, 2.19 along a and 1.86 along b, with a root mean square of 2.15. On their own k-mesh, these sums have 0.76 states per eV and atom at the Fermi level.", "The resistivity times λ is 32.6 × 10⁻¹⁶ Ω m² along c, 39.1 along a and 53.0 along b, with a harmonic mean of 40.0."]}, "run_times": {"this_property": ["r²SCAN single point with band energies, 7 runs (12 atoms, 80 k-points): from 17 s (bands at 35 k-points) to 1.8 min (bands at 320 k-points) on 16 vCPUs (Intel Xeon), summing to 6.3 min.", "BoltzTraP2, band interpolation and Boltzmann transport, 4 runs (12 atoms): from 2 s (7 bands, 35 irreducible k-points) to 4 s (8 bands, 417 irreducible k-points) on 4 vCPUs (AMD EPYC), summing to 12 s.", "Together these used 1.7 vCPU-hours."]}}